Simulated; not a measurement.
{"formula": "Rb3K2OsO6", "space_group": "C2/m", "property": "refractive index and optical absorption", "method": {"name": "r²SCAN by independent particles, moved to HSE06's gap, without excitons, local fields, phonons or spin–orbit coupling", "program": "dft", "known_error": "We have no test on magnets, and in our tests on 54 other crystals with direct gaps over 1.2 eV, it missed the refractive index measured below the gap by 3% on average."}, "notes": ["Spin–orbit coupling, which is left out, may change the gap and this spectrum.", "The onsets share the error of HSE06's gap. In our one test on a magnet of a 4d or 5d metal HSE06's gap was about 2 eV wider than the measured one, and in 44 magnetic insulators of 3d metals it missed by 0.7 eV on average.", "Coordinates of k are in the reciprocal axes of the conventional cell.", "The remaining notes are on the crystal's structure and ground state.", "The magnetic orders were compared without spin–orbit coupling, which is strong on Os, and can change which is lowest.", "r²SCAN can choose the wrong magnetic order, or give one to a crystal that really has none."], "caution": "Some of these results are doubtful; see the notes after them.", "values": {"refractive_index_at_long_wavelengths": 2.27, "electronic_permittivity": 5.15, "refractive_index_at_589_nm": 1.69, "refractive_index_at_589_nm_by_polarisation": {"at 36° from a": 1.39, "at 46° from b": 1.75, "at 54° from a": 1.88}, "birefringence_at_long_wavelengths": 0.267, "birefringence_at_589_nm": 0.487, "abbe_number": null, "onset_of_direct_absorption_at_1_per_μm_eV": 1.4, "onset_above_band_gap_eV": 0.05, "onset_of_direct_absorption_at_10_per_μm_eV": 1.44, "direct_absorption_at_589_nm_per_μm": 0, "efficiency_of_an_ideal_solar_cell_0.5_μm_thick_by_direct_absorption_percent": 13.9}, "structure": {"cell": {"a": 6.408, "b": 10.975, "c": 6.424, "beta": 109.59}, "sites": [["Rb", "2a", 0, 0, 0], ["Rb", "4g", 0, 0.3285, 0], ["K", "4h", 0, 0.1656, 0.5], ["Os", "2d", 0, 0.5, 0.5], ["O", "4i", 0.3177, 0, 0.6857], ["O", "8j", 0.1828, 0.3777, 0.6803]], "relaxed_in": "r²SCAN", "starting_structure": "a calculated one from the Alexandria database"}, "ground_state": {"method": "r²SCAN", "program": "dft", "energy_above_hull_meV_per_atom": 0, "magnetic_order": "ferromagnetic", "kind_of_order_is_decided_in_this_method": false}, "notes_on_the_results": {"notes": ["Every transition is moved up by 1.22 eV, which makes the least direct gap 1.40 eV, as in HSE06. The band gap in HSE06 is 1.35 eV, and without phonons nothing is absorbed between the two.", "The transition across r²SCAN's least direct gap, at a point near k = (0.24, 0.21, −0.26), is weak: its Kane energy 2|p|²/m is 0.04 eV, as a mean over polarisations. The first transition at that point whose mean Kane energy is 1 eV or more lies 2.63 eV higher. But absorption is strong just above that gap, so the transition across the least direct gap doesn't describe the edge.", "The polarisations' onsets lie close together: their spread, from where one reaches 1 per μm to where all do, is 0.05 eV.", "Up to 8 eV, the mean ε₂, smoothed by 0.1 eV, has peaks of 9.6 at 1.6 eV, 8.1 at 4.4 eV and 2.2 at 5.6 eV.", "The mean index rises by 0.7985 from 656 to 486 nm, for an Abbe number of 0.9, which doesn't count, since the crystal absorbs at or near those wavelengths.", "Sunlight (AM1.5G) offers 34.6 mA/cm² above the band gap of 1.35 eV, of which a film 500 nm thick on a mirror, with no reflection at its front, absorbs 14.6. With only the radiative loss of a perfect absorber with that gap, a film's efficiency would be 13.9%. That is as uncertain as the absorption near the edge.", "The shift exceeds the gap that it corrects, so the strength of the absorption near the edge is uncertain. Where that absorption is strong, the index is uncertain too, even at long wavelengths. In a magnet one shift for all transitions is crude, and those within an ion's own shell, which colour many such crystals, are missing. Its magnetic order, with its orbitals, has less symmetry than the given structure, and so adds to any difference between polarisations. Domains, or warmth, would average that part out. If p, d or f levels of Os form a band edge, spin–orbit coupling mixes them, which can brighten a weak or forbidden transition, though not one that parity forbids.", "HSE06 can hold up moments and open a false gap in a compound of a 4d or 5d metal that is really a metal, as many ruthenates and molybdates are.", "The remaining notes are on the crystal's structure and ground state.", "The magnetic order is undecided, since an order that lay near or below parallel spins in rougher runs has no final run on this structure.", "A distortion to a lower symmetry strains the crystal by up to 0.5% and shifts atoms by up to 0.04 Å, which is averaged out in the structure that is given.", "Without a U, the gap in r²SCAN of a compound with moments on an open d shell can be several times too narrow."]}, "run_times": {"this_property": ["HSE06 single point with band energies (12 atoms, 48 k-points, bands at 11 k-points, spin-polarised): 86 s on 16 vCPUs (Intel Xeon).", "r²SCAN single point with independent-particle optics (12 atoms, 210 k-points, 97 bands, k·p interpolation between the k-points, spin-polarised): 63 s on 16 vCPUs (Intel Xeon).", "r²SCAN single point with independent-particle optics (12 atoms, 210 k-points, 1 k-point for the optics, 20 empty bands, spin-polarised): 64 s on 16 vCPUs (Intel Xeon).", "Together these used 57 vCPU-minutes."]}}